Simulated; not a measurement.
{"formula": "Ca2GeB2O7", "space_group": "P-42_1m", "property": "surface energy and band edges", "of": {"face": "(2 0 1)", "termination": "O, with O at 0.30 Å, O at 0.49 Å and B at 0.64 Å beneath it as cut"}, "method": {"name": "r²SCAN on a slab, with HSE06 for the band edges that are marked so", "program": "dft", "known_error": "In our tests on ten faces, ionisation energies were on average 0.4 eV off in HSE06 and 0.8 in r²SCAN, and up to 1.1 and 1.7 too low (MgO), and seven faces' affinities 0.3 and 0.4 eV off on average, and up to 0.9 and 1.2; the surface energy is untested."}, "notes": ["The band edges are the crystal's own, and leave out the face's states in the gap.", "The cut isn't flat, but goes round some atoms.", "The cut breaks 13.7 Ca–O (2.34 to 2.54 Å), 2.3 B–O (1.57 Å) and 2.3 Ge–O (1.75 Å) bonds per nm², for the two new faces together.", "The slab is bare and stoichiometric. A learned potential (PET-OMat) chose its cut and starting positions, from which r²SCAN relaxed it, with its middle held. A reconstruction may have been missed.", "The remaining notes are on the crystal's structure and ground state.", "The gap in r²SCAN is typically 20 to 30% too narrow, by our tests."], "caution": "Some of these results are doubtful; see the notes after them.", "structure": {"cell": {"a": 7.247, "c": 4.814}, "sites": [["Ca", "4e", 0.1595, 0.6595, 0.4907], ["Ge", "2a", 0, 0, 0], ["B", "4e", 0.3687, 0.8687, 0.0459], ["O", "2c", 0, 0.5, 0.838], ["O", "4e", 0.355, 0.855, 0.76], ["O", "8f", 0.0792, 0.1851, 0.7978]], "relaxed_in": "r²SCAN", "starting_structure": "a guess, made by putting other elements into another crystal's structure, and relaxing or resizing it with learned potentials", "slab": {"atoms": 144, "thickness_A": 17.4, "surface_cell": {"a": 7.25, "b": 12.05, "gamma": 90.0}}}, "values": {"surface_energy_J_per_m2": 0.72, "ionisation_energy_eV": 6.27, "electron_affinity_eV": 0.99, "ionisation_energy_hse06_eV": 7.02, "electron_affinity_hse06_eV": 0.57, "gap_at_face_eV": 4.75, "empty_surface_states_below_conduction_bottom_eV": 0.52, "tensile_surface_stress_averaged_over_directions_N_per_m": 0.9, "outer_atoms_move_out_from_slab_middle_A": {"O": -0.14}}, "ground_state": {"method": "r²SCAN", "program": "dft", "energy_above_hull_meV_per_atom": 0, "magnetic_order": "none"}, "notes_on_the_results": {"notes": ["Relaxing moves O atoms by up to 2.4 Å, so the values are of a face that has rearranged, and may no longer end as it was cut.", "The surface energy isn't converged with thickness: a thinner slab gives 0.79 J/m².", "Another cut of this face gives 0.83 J/m²."]}, "run_times": {"this_property": ["The learned potential PET-OMat, first guess at the structure, which DFT may not use (24 atoms): 8 s on 4 vCPUs (Intel Xeon).", "The learned potential PET-OMat, screening and relaxations of candidate slabs, 4 runs (at most 128 atoms): from 2.3 min (1 face) to 14 min (12 faces) on 16 vCPUs, summing to 22 min.", "r²SCAN relaxation in a fixed cell, 8 runs (cell with vacuum): from 31 s (48 atoms, 12 k-points, 6 steps) to 96 s (120 atoms, 6 k-points, 9 steps) on 16 vCPUs, summing to 7.6 min.", "r²SCAN single point, 14 runs: from 10 s (72 atoms, 4 k-points, cell with vacuum) to 3.8 min (120 atoms, 49 k-points, cell with vacuum) on 16 vCPUs, summing to 12 min.", "r²SCAN single point, 5 runs: from 13 s (24 atoms, 54 k-points) to 54 s (24 atoms, 63 k-points) on 4 vCPUs, summing to 2.2 min.", "r²SCAN single point with band energies, 4 runs (cell with vacuum): from 47 s (72 atoms, 15 k-points, bands at 22 k-points) to 3.4 min (144 atoms, 6 k-points, bands at 14 k-points) on 16 vCPUs (AMD EPYC), summing to 8.0 min.", "r²SCAN single point with band energies, 2 runs (24 atoms, bands at 1 k-point): 9 s (45 k-points) and 10 s (36 k-points) on 4 vCPUs (AMD EPYC).", "HSE06 single point with band energies (24 atoms, 36 k-points, bands at 1 k-point): 21 s on 16 vCPUs (AMD EPYC).", "HSE06 single point, 4 runs (cell with vacuum): from 53 s (48 atoms, 6 k-points) to 65 s (96 atoms, 2 k-points) on 16 vCPUs (AMD EPYC), summing to 3.9 min.", "Together these used 15 vCPU-hours.", "These runs were for 5 cuts of its faces together."]}}